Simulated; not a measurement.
{"material": "amorphous Hf₅₈Al₂₅Ta₁₇ oxide", "nominal_atomic_percent": {"Al": 8.45, "Hf": 19.59, "O": 66.22, "Ta": 5.74}, "how_its_cells_were_made": "The learned potential PET-MAD-S 1.6 cooled 6 melts of about 99 atoms (starting temperature 4200 to 4500 K) at 92 to 99 K/ps, with its pressure corrected to DFT's, to 45% of their starting temperature, and then to 300 K in a few ps. VASP, in r²SCAN+rVV10 without spin, then relaxed each glass's atoms and volume at 0 K. Springs kept the hot anions from pairing. So fast a quench leaves more disorder than a real glass has, and the composition may really crystallise or unmix.", "cell": "Number 3 of 6. One cell's values scatter about the glass's.", "atoms_in_the_cell": {"Al": 8, "Hf": 19, "O": 65, "Ta": 6}, "structure": {"method": "A learned potential's quench, last relaxed in r²SCAN+rVV10 by our DFT code.", "cubic_cell_side_angstrom": 10.554, "positions_angstrom": {"Al": [[8.51, 2.75, 6.95], [0.19, 4.9, 4.43], [2.44, 7.11, 3.37], [4.51, 7.56, 5.72], [0.55, 1.66, 1.38], [3.87, 5.3, 7.91], [0.9, 5.46, 8.51], [6.4, 9.16, 7.88]], "Hf": [[7.89, 2.79, 1.07], [3.01, 7.21, 0.05], [1.55, 9.88, 10.2], [6.23, 6.26, 10.52], [2.93, 10.47, 2.39], [5.22, 2.14, 3.39], [8.29, 6.47, 6.66], [0.68, 4.99, 1.11], [7.31, 9.44, 4.64], [10.52, 9.38, 3.21], [2.98, 9.6, 7.31], [8.55, 1.56, 4.01], [8.85, 0.69, 9.22], [10.34, 10.21, 6.47], [5.69, 7.27, 2.97], [8.68, 4.63, 9.31], [8.66, 6.52, 2.3], [0.98, 7.22, 6.21], [9.38, 7.89, 9.72]], "O": [[9.91, 1.53, 7.5], [2.94, 9.04, 0.98], [7.01, 5.72, 5.28], [1.79, 0.13, 5.95], [2.07, 8.89, 3.45], [6.51, 0.76, 4.16], [4.06, 6.72, 3.96], [1.7, 5.65, 10.02], [2.19, 5.71, 7.38], [9.48, 1.94, 2.17], [1.55, 3.23, 1.12], [6.85, 0.33, 8.2], [5.03, 3.72, 4.68], [6.75, 5.78, 1.99], [5.09, 2.22, 9.9], [8.06, 2.59, 8.82], [10.12, 6.58, 8.06], [8.91, 9.69, 0.1], [7.36, 0.95, 0.38], [7.96, 4.54, 7.32], [3.59, 1.21, 4.3], [9.52, 3.67, 0.38], [9.98, 5.05, 2.83], [2.11, 6.36, 1.8], [1.39, 6.24, 4.44], [8.43, 0.17, 5.72], [8.6, 10.07, 3.12], [7.72, 7.6, 3.67], [2.65, 3.1, 9.34], [7.67, 6.56, 8.89], [1.88, 2.56, 6.71], [7.14, 2.84, 2.86], [9.89, 5.84, 5.67], [4.42, 6.05, 9.42], [7.0, 4.39, 10.43], [1.15, 3.48, 4.46], [10.16, 7.76, 2.27], [0.03, 3.95, 8.51], [10.55, 0.79, 4.54], [4.85, 3.8, 7.68], [1.7, 1.46, 2.85], [4.76, 7.11, 1.12], [1.83, 0.46, 8.5], [4.88, 8.75, 7.15], [4.28, 0.83, 7.47], [6.03, 9.18, 2.19], [9.57, 6.03, 0.19], [7.75, 7.68, 0.72], [2.52, 0.95, 0.52], [1.0, 8.8, 7.42], [0.67, 8.1, 10.25], [2.97, 8.69, 9.13], [4.84, 5.99, 6.58], [4.35, 3.53, 1.87], [0.07, 1.29, 10.1], [8.97, 3.01, 5.28], [10.25, 8.58, 5.19], [6.68, 2.52, 6.55], [6.22, 8.9, 9.69], [5.51, 8.55, 4.65], [4.57, 1.05, 1.78], [9.3, 9.53, 8.24], [0.68, 10.31, 1.55], [7.45, 8.33, 6.64], [2.83, 8.02, 5.94]], "Ta": [[5.97, 4.36, 6.07], [1.76, 1.74, 4.8], [3.6, 2.52, 0.53], [5.6, 1.85, 8.1], [1.25, 2.29, 8.39], [7.03, 9.59, 0.69]]}}, "density": {"method": "The volume that VASP's r²SCAN+rVV10 gave after the learned potential's quench.", "known_error": "It was 4% from the measured density (root mean square) in 45 oxide glasses and dense films.", "g_per_cm3": 8.1}, "thermal_conductivity": {"method": "Calculated by the harmonic theory of Allen and Feldman, in r²SCAN+rVV10 without spin, by our plane-wave PAW DFT code. That relaxed the cell's atoms again at its volume, to 0.003 eV/Å, and found its force constants by perturbation theory, at 500 eV and Γ. They were interpolated to 4×4×4 wavevectors, with the long-ranged forces of the Born charges. A mode's diffusivity sums its couplings to the others by the heat flux, and we gave that sum's delta function a Gaussian's standard deviation of 1.3 meV, which is four spacings of the lower half of the modes. The modes have Bose–Einstein statistics, and the structure is frozen at every temperature. Anharmonicity, the long free paths of sound waves, any electrons' heat and a film's interfaces are left out.", "known_error": "It usually reads low, and it failed its check on films. For about 55 bulk oxide glasses at room temperature, it gave a median 0.8 of the measured value, and 0.65 to 1.1 for eight in ten. About a quarter of those were measured as diffusivities, which we multiplied by our own heat capacities. For 19 oxide and nitride films the median was 0.8 too, but that range was 0.5 to 1.6, and it predicted the changes between one laboratory's films no better than assuming none. In–Zn and In–Ga–Zn oxides read 0.45 to 0.75, and no oxide of Hf or Zr could be checked. Other temperatures are nearly unchecked, and the cold values can be much lower still, as Si₃N₄'s was at 100 K.", "at_300_k_w_per_m_k": 0.769, "along_x_y_and_z_at_300_k_w_per_m_k": [0.733, 0.76, 0.814], "by_temperature_w_per_m_k": {"100 K": 0.344, "150 K": 0.491, "200 K": 0.61, "250 K": 0.701, "300 K": 0.769, "400 K": 0.856, "500 K": 0.906, "600 K": 0.937}}, "dielectric_response": {"method": "Perturbation theory in r²SCAN+rVV10 by our DFT code, on a shifted 2×2×2 mesh, with the ions' part from the harmonic modes at Γ. One soft mode can dominate that part in a cell.", "known_error": "These weren't themselves checked against measurements. In 356 oxide cells both constants were a median 2% above those of a method in VASP, whose static constant erred by about 25% against measured oxides. That one was 1.6 to 1.8 times too high for five of nine films with much La or Zr, and only 0.4 to 0.6 of the four highest measured constants, those of Nb₂O₅, SrTa₂O₆, LaLuO₃ and a bismuth borate.", "electronic_dielectric_constant": 4.09, "static_dielectric_constant": 14.8, "mean_born_charges_e": {"Al": 3.15, "Hf": 4.84, "O": -2.31, "Ta": 5.53}}, "run_times": ["r²SCAN+rVV10 relaxation, perturbation theory with a field and Allen–Feldman sums in our DFT code (98 atoms): 687 s on 16 vCPUs (AMD EPYC)."]}